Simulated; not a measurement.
{"material": "amorphous Sb₃₉As₁₈Te₄₃", "family": "selector and phase-change alloys", "design": {"base": "Te", "second": "As", "second_percent": 18, "third": "Sb", "third_percent": 39, "fourth": null, "fourth_percent": 0}, "nominal_atomic_percent": {"As": 18.0, "Sb": 39.0, "Te": 43.0}, "method": "One cell of this glass, which learned potentials quenched from the melt and DFT then relaxed. One cell's values scatter about the glass's. The melts were cooled under a load, which was chosen to bring six trial glasses near their measured densities. So fast a quench leaves more disorder than a real glass has, and the composition may really crystallise or unmix. VASP then calculated the cells in r²SCAN+rVV10 at one k-point, without spin. A cell counts as relaxed if no force is over 0.15 eV/Å. A learned potential proposes how the ions follow a strain or a field, and directions in which it slides are pinned. That can leave one cell's modulus a fifth too high. The moduli are Voigt's averages, an upper bound. Neighbours are counted within 0.4 Å of the sum of their covalent radii but not across four-membered rings, and their means are over the atoms. The mean bond length averages each kind of bond's median. The formation energy is from the elements' crystals and molecules, whose runs had their own cutoff and k-meshes, with no correction. The electrons' responses are plain r²SCAN's. The spectrum is of independent electrons on a finer mesh, with the empty bands raised by HSE06's shift. Tauc's line is fitted where α is 100,000 to 400,000 per cm. The index is at 1550 nm, from that spectrum alone. The index leaves out the defects' absorption, below the Tauc gap or under 0.25 eV in r²SCAN. A nearly gapless cell's index can be a fifth from the others'.", "check_against_measurements": {"summary": "Against measurements on chalcogenide films and glasses, this method's mean error, and its root-mean-square error in a change, were: density 3% low and 4% (32 cases, and 1 with no value); Young's modulus 14% low and 20% (32 cases); index 7% high and 11% (18 cases); dielectric constant κ 4% high and 24% (8 cases, and 2 with no value); Tauc gap 22% low and 29% (27 cases). Over amorphous materials of all sorts, they were 1% high and 2% for 50 bond lengths, and 1% high and 13% for 53 coordination numbers. Between like materials the Tauc gap did no better than predicting no change. There were too few cases to judge dielectric constant κ. No formation energy or thermal conductivity was compared.", "properties": {"density": {"bar": "met", "least_change_taken_as_resolved": "10%"}, "Young's modulus": {"bar": "missed, with an error in a change of 20%, against a bar of 13% and 44% for predicting no change", "least_change_taken_as_resolved": "22%"}, "refractive index": {"bar": "missed, with an error in a change of 11%, against a bar of 3.5% and 22% for predicting no change", "least_change_taken_as_resolved": "13%"}, "mean bond length": {"bar": "missed, with an error in a change of 2.7% among films, against a bar of 2% and 22% for predicting no change", "least_change_taken_as_resolved": "4%"}, "mean coordination number": {"bar": "missed, with an error in a change of 13% (15% among films), against a bar of 10% and 69% for predicting no change", "least_change_taken_as_resolved": "17%"}}, "failed": {"Tauc gap, between like materials": "an error in a change of 29%, against a bar of 9% and 24% for predicting no change"}}, "atoms_in_the_cell": {"As": 18, "Sb": 40, "Te": 44}, "density_g_per_cm3": 5.773, "youngs_modulus_gpa": 22.848, "mean_coordination": 2.686, "mean_bond_length_angstrom": 2.817, "formation_energy_ev_per_atom": 0.045, "refractive_index": 5.07, "tauc_gap_ev": 0.669, "bulk_modulus_gpa": 18.878, "shear_modulus_gpa": 8.8, "hse06_gap_between_levels_at_gamma_ev": 0.729, "failures": ["It gave no response to a field. The electrons didn't reach self-consistency."], "structure_from_the_learned_potential": {"cubic_cell_side_angstrom": 14.832, "positions_angstrom": {"As": [[9.233, 14.414, 10.289], [14.465, 13.742, 10.907], [2.789, 4.139, 11.082], [10.209, 6.25, 14.58], [2.455, 2.123, 12.432], [3.693, 3.02, 9.038], [13.134, 0.762, 3.651], [4.737, 4.562, 14.307], [11.651, 8.282, 12.272], [11.421, 1.917, 5.001], [12.886, 3.093, 6.627], [14.292, 4.183, 4.866], [0.431, 1.956, 4.313], [6.626, 14.162, 0.936], [6.674, 11.772, 3.411], [12.874, 2.064, 1.596], [9.724, 11.153, 5.308], [10.661, 13.673, 2.332]], "Sb": [[3.441, 10.633, 12.443], [9.491, 1.759, 0.552], [7.498, 3.985, 8.133], [11.136, 5.866, 7.201], [13.985, 5.525, 0.78], [1.796, 0.252, 10.021], [12.569, 0.438, 9.803], [13.72, 13.498, 5.783], [1.73, 7.232, 10.494], [2.183, 10.679, 8.138], [9.161, 13.72, 0.094], [10.156, 10.512, 12.817], [3.0, 6.632, 14.729], [3.817, 7.978, 4.712], [5.319, 4.793, 11.593], [0.787, 2.163, 1.628], [1.655, 5.368, 2.241], [12.463, 5.259, 11.27], [11.236, 11.079, 2.162], [12.561, 9.227, 9.906], [7.956, 5.836, 13.215], [8.928, 13.638, 4.376], [7.956, 9.492, 4.095], [14.812, 2.661, 13.226], [5.304, 12.077, 5.708], [3.043, 3.549, 4.993], [4.527, 1.442, 6.455], [4.407, 10.856, 2.168], [8.602, 11.168, 7.795], [5.901, 0.52, 13.439], [6.776, 8.468, 13.774], [13.799, 9.148, 13.687], [1.362, 8.103, 3.103], [5.293, 13.333, 9.68], [2.23, 7.568, 7.107], [3.452, 13.113, 0.696], [6.144, 4.833, 1.829], [1.761, 13.902, 4.618], [12.198, 9.694, 5.788], [3.799, 2.148, 14.761]], "Te": [[4.45, 7.561, 11.925], [13.61, 11.236, 3.734], [7.95, 9.532, 11.128], [12.339, 4.31, 2.904], [5.464, 7.596, 1.552], [11.21, 7.531, 4.289], [14.714, 7.76, 5.535], [11.009, 0.234, 12.167], [14.395, 14.702, 13.396], [12.6, 11.686, 14.572], [4.834, 10.442, 9.413], [11.327, 3.98, 13.612], [3.295, 13.517, 11.953], [7.314, 1.462, 2.369], [2.472, 11.095, 4.602], [7.955, 2.39, 13.117], [0.462, 6.234, 12.902], [10.457, 4.162, 9.556], [7.049, 2.512, 5.785], [8.719, 6.807, 10.682], [8.997, 5.179, 1.867], [14.117, 3.008, 10.474], [5.741, 11.451, 14.33], [7.275, 13.671, 7.336], [2.794, 13.603, 7.765], [5.742, 1.705, 10.151], [9.143, 9.368, 0.405], [10.92, 12.515, 9.439], [0.766, 14.029, 1.909], [14.054, 11.774, 7.938], [14.691, 1.207, 7.297], [0.989, 10.01, 10.76], [4.986, 5.327, 8.508], [5.153, 5.471, 4.924], [7.527, 13.022, 11.688], [10.372, 8.46, 8.25], [13.924, 6.888, 8.943], [4.531, 14.757, 4.023], [1.576, 4.585, 7.165], [1.744, 10.936, 14.761], [6.441, 9.423, 6.55], [8.528, 5.789, 6.169], [13.056, 8.122, 1.4], [10.874, 14.583, 6.41]]}}, "structure_relaxed_by_dft": {"cubic_cell_side_angstrom": 15.042, "positions_angstrom": {"As": [[9.315, 14.307, 10.649], [14.601, 13.907, 11.251], [2.758, 4.03, 11.266], [10.283, 6.484, 14.639], [2.413, 2.121, 12.774], [3.751, 2.837, 9.307], [13.268, 0.845, 3.771], [4.596, 4.763, 14.471], [11.93, 8.389, 12.42], [11.645, 2.115, 5.168], [13.182, 3.076, 6.879], [14.669, 4.171, 5.164], [0.398, 1.941, 4.453], [6.757, 14.727, 1.227], [6.903, 12.106, 3.534], [13.073, 1.993, 1.56], [10.087, 11.425, 5.368], [10.865, 13.947, 2.381]], "Sb": [[3.388, 10.842, 12.624], [9.671, 1.903, 0.385], [7.682, 3.898, 8.496], [11.216, 6.19, 6.711], [14.066, 5.56, 0.728], [1.752, 0.213, 10.403], [12.764, 0.513, 10.174], [13.782, 13.775, 5.925], [1.815, 7.443, 10.629], [2.159, 10.879, 7.865], [9.184, 14.056, 0.254], [10.508, 10.634, 12.963], [2.888, 6.801, 14.936], [3.841, 8.127, 4.714], [5.209, 4.981, 11.716], [0.787, 2.023, 1.815], [1.538, 5.476, 2.187], [11.144, 5.309, 10.699], [11.415, 11.325, 2.213], [12.954, 9.306, 10.092], [7.902, 6.076, 13.501], [9.205, 13.881, 4.502], [8.283, 9.843, 4.025], [14.938, 2.665, 13.482], [5.578, 12.073, 5.89], [3.31, 3.517, 4.895], [4.849, 1.57, 6.521], [4.73, 11.13, 2.238], [8.978, 11.215, 7.857], [5.924, 0.658, 13.866], [6.888, 8.769, 13.938], [14.036, 9.259, 13.931], [1.307, 8.159, 3.255], [5.324, 13.395, 9.646], [2.297, 7.972, 7.205], [3.474, 13.338, 0.851], [6.226, 5.147, 1.671], [1.884, 14.185, 4.989], [12.635, 9.827, 5.817], [3.8, 2.327, 0.038]], "Te": [[4.604, 7.748, 12.093], [13.843, 11.353, 3.722], [8.215, 9.838, 11.154], [12.437, 4.293, 2.698], [5.742, 7.947, 1.523], [11.36, 7.602, 4.27], [14.899, 7.75, 5.695], [11.188, 14.806, 12.507], [14.555, 14.915, 13.683], [12.798, 11.779, 14.816], [4.796, 10.526, 9.068], [11.337, 4.359, 13.342], [3.526, 13.68, 12.063], [7.682, 1.898, 2.398], [2.379, 11.337, 4.986], [8.035, 2.34, 13.16], [0.659, 6.323, 13.082], [10.353, 2.973, 9.252], [7.495, 2.467, 6.032], [8.557, 6.654, 10.783], [9.158, 5.299, 1.687], [14.078, 2.982, 10.838], [5.798, 11.905, 14.76], [7.496, 13.678, 7.44], [2.865, 14.037, 8.031], [5.945, 1.63, 10.135], [9.344, 9.622, 0.29], [10.987, 12.634, 9.501], [0.779, 14.17, 2.25], [14.027, 11.882, 7.923], [14.713, 0.996, 7.589], [1.069, 10.158, 11.002], [4.71, 5.231, 8.671], [5.208, 5.6, 4.811], [7.566, 12.614, 11.789], [10.743, 8.513, 8.394], [14.289, 6.958, 9.296], [4.619, 14.93, 4.218], [1.644, 4.444, 6.948], [1.812, 11.2, 14.97], [6.744, 9.446, 6.397], [8.485, 5.989, 6.494], [13.265, 8.171, 1.386], [11.028, 14.984, 6.559]]}}, "run_times": ["melt and quench on a learned NEP in LAMMPS, and an anneal on PET-MAD-S 1.6, 6 runs (98 to 102 atoms): 850 to 1,379 s each on 4 vCPUs (AMD EPYC).", "r²SCAN+rVV10 relaxation in VASP, 5 runs (98 to 102 atoms): 629 to 2,681 s each on 16 vCPUs (AMD EPYC, Intel Xeon).", "a step, with no result, 4 runs: 99 to 11,882 s each on 16 vCPUs (AMD EPYC).", "r²SCAN+rVV10 elastic constants in VASP, 5 runs (98 to 102 atoms): 1,056 to 1,646 s each on 16 vCPUs (AMD EPYC).", "HSE06 levels in VASP, 4 runs (98 to 102 atoms): 199 to 681 s each on 16 vCPUs (AMD EPYC, Intel Xeon).", "r²SCAN optical spectrum in VASP, 4 runs (98 to 102 atoms): 408 to 695 s each on 16 vCPUs (AMD EPYC, Intel Xeon)."]}